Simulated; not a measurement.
{"formula": "CaRu3B2", "space_group": "P6/mmm", "property": "Mössbauer parameters", "of": {"nucleus": "99Ru"}, "method": {"name": "r²SCAN", "program": "dft", "known_error": "In our tests its isomer shifts missed 11 measured ones by 0.06 mm/s on average, of a range of 1.9."}, "notes": ["The parameters are for atoms at rest. Velocities are for the γ ray of 89.4 keV. The coupling is eQVzz, for the excited level's tabulated quadrupole moment Q of +231 mb (Stone, IAEA, INDC(NDS)-0833, 2021).", "The hyperfine field rests on the calculated magnetic order, leaves out its orbital and dipolar parts, which can be as large, and isn't given as a value. In our tests on two oxides, with parallel spins, it was 0.9 and 2.9 times the measured one.", "The isomer shift is against Ru metal, from the density at the nucleus by a straight line that is fitted to the measured shifts of 11 sites. Four of those are complex ions, which we calculated in salts of our own choice. We haven't compared this nucleus's calculated couplings with measured ones.", "The gradients are those of the magnetic state, whose order, uneven filling of the orbitals or slight distortion can give a site a gradient or an asymmetry that the structure's symmetry forbids.", "Where the asymmetry is near 1, the signs and Vzz's axis say little."], "caution": "The crystal's structure or ground state is in some doubt; see the notes after the results.", "values": {"sites": {"Ru": {"isomer_shift_mm_per_s": -0.18, "quadrupole_coupling_mm_per_s": 0.73, "Vzz_1e21_V_per_m2": 9.42, "asymmetry": 0.9, "Vzz_axis": "at right angles to c", "contact_hyperfine_field_T": null}}}, "structure": {"cell": {"a": 5.583, "c": 2.929}, "sites": [["Ca", "1a", 0, 0, 0], ["Ru", "3g", 0.5, 0, 0.5], ["B", "2c", "1/3", "2/3", 0]], "relaxed_in": "r²SCAN", "starting_structure": "a calculated one, made by putting other elements into a structure from the Materials Project or the Crystallography Open Database and relaxing it with the learned potential PET-OMat"}, "ground_state": {"method": "r²SCAN", "program": "dft", "energy_above_hull_meV_per_atom": 59, "magnetic_order": "ferromagnetic", "kind_of_order_is_decided_in_this_method": false}, "notes_on_the_results": {"notes": ["At Ru the calculation gives a contact hyperfine field of −10.0 T, counted as positive along the crystal's net spin moment.", "By Löwdin's projections, Ru's d orbitals hold 7.23 electrons, and dxy + dx²−y² − (dxz + dyz)/2 − dz² is −0.33, with z along the axis of Vzz. These counts move charge from anions to cations, so they compare only between sites with like neighbours, and to about 0.03 electron. A positive imbalance makes Vzz more positive, but uneven p orbitals, which aren't counted, often outweigh it.", "The remaining notes are on the crystal's structure and ground state.", "The magnetic order is undecided, since the lowest states are too close to rank with confidence. DFT often gives a metal weak moments that the real one lacks, so this one's may not be real.", "The ground state leaves out spin–orbit coupling, which is strong on Ru, and can change or remove the moments, and with them the order and any gap."]}, "run_times": {"this_property": ["r²SCAN single point with electric field gradients, 2 runs (6 atoms, spin-polarised): 18 s (3,168 k-points) and 29 s (6,300 k-points) on 16 vCPUs (AMD EPYC).", "r²SCAN single point (6 atoms, 1,700 k-points, spin-polarised): 32 s on 4 vCPUs (AMD EPYC).", "Together these used 15 vCPU-minutes."]}}